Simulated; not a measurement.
{"material": "amorphous SiO₂/largely crystalline HfO₂ with an oxide layer of Ca", "family": "dipole layers between amorphous silica and largely crystalline hafnia", "design": {"dopant": "Ca", "codopant": null, "share": 50}, "added_cations_1e14_per_cm2": {"Ca": 7.26}, "method": "Learned potentials made this structure. NEP89 quenched the two films, and PET-MAD relaxed them, and then, with every mass set to 25 u, melted the middle of the stack at 5000 K, held it at 3200 K for 4.5 ps, cooled it to 1400 K in 9 ps and then to 100 K, and relaxed it. r²SCAN at 500 eV (PAW, Γ point, dipole correction) then relaxed it for up to 12 steps, towards 0.12 eV/Å. Atoms tagged 0 stayed where the potentials put them, and those tagged 2 moved as one body. The undoped stacks' and crystalline oxides' values were calculated beforehand in the DFT code, with the same PAW files. A threshold shift is the vacuum step of a blank, which is the same stack with a layer of HfO₂, less this stack's.", "check_against_measurements": "This method missed its check: for six elements, differences between mean shifts were 0.32 V off, where 0.25 was allowed and predicting no change gives 0.44. That supports a large change's direction, and not its size. The other quantities are unchecked. No measured shift was compared for Ca.", "limits": "There is no silicon channel, gate metal or fixed charge, and the layer was put at the interface by hand. The potentials have no explicit long-range electrostatics. PET-MAD's energies favour large dipoles more than r²SCAN's do, so it probably exaggerates differences between layers. The slab's free faces can set its gap. The melt's height is fixed by an assumed volume for each oxide, which the added thickness mostly repeats.", "note": "This is one small glass. Its step scatters from glass to glass by 0.6 to 1.2 V, depending on the layer, so only the mean of many is a prediction. A state's shares are as the DFT code divides it among the atoms, and another division would give other shares.", "zero_of_the_shifts": "The blank only adds HfO₂ to HfO₂, which should shift nothing, yet its vacuum step lies 0.26 ± 0.05 V from that of the stack with no layer, for an unknown cause. So the zero of these shifts is unsure by about that much, and those from the blank were mostly more negative than the measured ones.", "threshold_shift_of_all_cells_V": {"mean": -0.842, "standard_error": 0.079, "cells": 128, "mean_from_the_stack_with_no_layer": -0.578}, "r2SCAN": {"vacuum_step_hafnia_less_silica_eV": -0.081, "slab_gap_eV": 4.053, "highest_filled_state_shares": {"Si": 0.0, "O": 0.94, "Hf": 0.05, "Ca": 0.0}, "lowest_empty_state_shares": {"Si": 0.13, "O": 0.62, "Hf": 0.04, "Ca": 0.22}, "threshold_shift_V": -2.321, "largest_force_left_eV_per_angstrom": 0.114, "dopants": {"Ca": {"effective_coordination_number": 4.84, "oxygen_bond_angstrom": 2.342, "share_of_its_oxygens_on_Si": 0.72, "share_of_its_oxygens_on_Hf": 0.41}}, "Si_O_Si_bridges": 40, "oxygens_on_one_Si": 17, "O_O_bonds": 0}, "structure_from_the_learned_potentials": {"cell_angstrom": [10.5, 10.5, 28.0], "elements": "Si O O O O O Si Si Si O O Si O O O O Si O Si O O Si Si O O O Si O O Si O O Si Si O Si O Si O O Si Si Si O O O O O Si O O O O O O O O O Si O O O Si O Si O Si O O O Si O Hf Hf Hf O O O O O O O O O O O O Hf Hf Hf O O Hf Hf Hf O Hf Hf O Hf Hf O O O O O Hf O O O Hf Hf O Hf O O O Hf O Hf O O O O O O O O Hf O O O O O O Hf Hf Hf O Hf O O O O Ca O O O Ca O Ca O Ca Ca Ca Ca O O Ca O", "tags": "1110001011101001010110000001010001111000110010010101001010110110100101012222112221122111111211222121212111221111211122122111122222122121222111221111111111111111", "positions_angstrom": [[9.465, 5.552, 11.166], [8.932, 5.449, 9.654], [4.326, 10.09, 9.564], [1.648, 9.165, 5.388], [3.771, 7.743, 5.01], [7.476, 1.032, 5.651], [7.884, 2.996, 11.504], [8.667, 5.42, 8.064], [8.511, 3.329, 15.652], [0.825, 0.531, 12.525], [4.609, 3.037, 11.092], [5.131, 8.196, 5.797], [8.836, 6.872, 11.869], [7.151, 5.95, 7.944], [3.136, 3.356, 6.954], [6.065, 8.742, 14.164], [9.757, 3.975, 6.042], [8.715, 4.369, 12.068], [4.71, 3.02, 6.926], [7.025, 3.561, 10.194], [1.921, 4.374, 9.113], [0.182, 9.459, 6.004], [2.316, 7.725, 5.706], [6.136, 0.165, 7.673], [9.752, 8.157, 5.667], [8.655, 4.036, 7.23], [6.038, 0.501, 6.114], [2.266, 9.478, 11.016], [9.465, 2.635, 5.237], [1.864, 4.413, 10.759], [4.958, 1.707, 5.988], [1.26, 6.576, 5.287], [10.224, 6.617, 5.852], [3.716, 8.99, 10.577], [1.7, 2.964, 11.356], [5.71, 2.642, 9.957], [9.291, 2.375, 14.629], [5.891, 5.716, 6.956], [1.317, 1.88, 8.255], [0.708, 3.971, 6.759], [5.926, 10.269, 9.221], [4.445, 4.353, 12.149], [0.189, 0.71, 8.414], [9.818, 6.382, 7.423], [1.719, 2.399, 14.436], [0.458, 9.828, 7.58], [9.933, 0.17, 5.288], [6.277, 1.112, 10.109], [9.016, 1.282, 6.005], [9.063, 1.992, 11.161], [6.062, 6.858, 5.781], [10.181, 8.822, 11.58], [9.345, 1.273, 7.625], [4.539, 5.926, 7.847], [3.752, 7.577, 9.721], [2.402, 7.455, 7.317], [8.828, 9.462, 13.492], [9.585, 5.311, 5.114], [0.733, 10.003, 11.302], [3.167, 5.127, 11.448], [4.741, 8.423, 7.368], [4.76, 8.713, 11.803], [9.586, 8.004, 13.05], [5.104, 2.772, 8.47], [4.666, 9.162, 13.465], [5.697, 9.625, 5.291], [1.774, 3.389, 7.824], [8.582, 7.226, 14.261], [5.662, 4.224, 6.356], [5.691, 5.376, 12.188], [3.788, 7.325, 8.124], [6.843, 9.122, 9.866], [4.31, 4.464, 22.55], [7.811, 9.716, 22.568], [6.06, 1.799, 21.453], [7.81, 0.684, 21.176], [2.56, 6.956, 19.326], [8.55, 10.422, 15.947], [6.062, 8.422, 22.937], [4.312, 3.211, 20.965], [7.814, 8.466, 20.983], [5.844, 9.147, 17.716], [2.691, 9.512, 18.811], [6.058, 5.611, 22.983], [6.057, 0.365, 22.989], [4.293, 4.924, 18.24], [6.134, 2.486, 19.16], [2.832, 3.604, 15.412], [4.323, 8.348, 18.636], [9.337, 6.007, 17.447], [9.285, 4.77, 15.852], [4.31, 0.683, 21.168], [0.929, 8.337, 18.857], [0.767, 2.987, 18.712], [4.31, 9.718, 22.565], [0.81, 0.685, 21.169], [0.81, 4.465, 22.555], [7.932, 3.533, 18.897], [4.313, 8.463, 20.982], [4.316, 3.048, 18.584], [7.809, 4.464, 22.554], [1.921, 3.984, 17.336], [2.56, 0.368, 22.986], [7.98, 10.233, 18.852], [3.518, 7.6, 16.906], [2.607, 2.104, 19.244], [2.562, 7.054, 21.462], [9.557, 3.172, 22.928], [9.487, 2.025, 19.366], [7.588, 5.26, 18.137], [2.681, 5.89, 17.558], [9.203, 0.674, 17.703], [9.563, 8.424, 22.939], [7.504, 8.375, 18.751], [9.95, 4.512, 18.708], [7.02, 3.708, 15.138], [7.811, 5.939, 21.17], [9.56, 1.802, 21.457], [4.06, 2.439, 16.58], [9.562, 7.055, 21.463], [2.562, 5.612, 22.983], [1.633, 9.596, 15.616], [0.116, 9.811, 17.972], [9.512, 7.369, 19.249], [0.477, 1.738, 17.215], [2.562, 3.172, 22.921], [0.806, 3.212, 20.971], [9.562, 0.367, 22.99], [2.56, 1.801, 21.452], [7.81, 3.212, 20.968], [2.58, 5.614, 15.438], [9.56, 5.612, 22.983], [0.812, 5.937, 21.169], [0.802, 6.947, 17.231], [0.811, 8.462, 20.981], [7.748, 8.77, 15.228], [0.81, 9.719, 22.564], [6.061, 7.054, 21.462], [6.059, 3.17, 22.922], [2.006, 7.773, 15.127], [8.267, 2.562, 17.114], [8.173, 7.683, 16.911], [4.312, 5.937, 21.164], [2.56, 8.424, 22.935], [0.016, 2.784, 12.805], [5.947, 7.276, 19.429], [4.11, 3.61, 13.596], [3.475, 8.219, 13.938], [5.798, 2.015, 14.428], [0.553, 5.331, 11.227], [0.027, 0.409, 14.725], [4.489, 0.257, 13.536], [6.327, 7.061, 10.738], [7.363, 5.41, 13.823], [8.157, 10.485, 11.442], [2.912, 1.556, 12.596], [0.516, 7.669, 13.77], [6.907, 2.356, 12.573], [2.332, 0.462, 17.203], [0.122, 0.21, 9.939]]}, "structure_after_r2SCAN": {"cell_angstrom": [10.5, 10.5, 28.0], "elements": "Si O O O O O Si Si Si O O Si O O O O Si O Si O O Si Si O O O Si O O Si O O Si Si O Si O Si O O Si Si Si O O O O O Si O O O O O O O O O Si O O O Si O Si O Si O O O Si O Hf Hf Hf O O O O O O O O O O O O Hf Hf Hf O O Hf Hf Hf O Hf Hf O Hf Hf O O O O O Hf O O O Hf Hf O Hf O O O Hf O Hf O O O O O O O O Hf O O O O O O Hf Hf Hf O Hf O O O O Ca O O O Ca O Ca O Ca Ca Ca Ca O O Ca O", "tags": "1110001011101001010110000001010001111000110010010101001010110110100101012222112221122111111211222121212111221111211122122111122222122121222111221111111111111111", "positions_angstrom": [[9.366, 5.507, 11.168], [8.955, 5.345, 9.63], [4.294, 10.093, 9.492], [1.648, 9.165, 5.388], [3.771, 7.743, 5.01], [7.476, 1.032, 5.651], [7.783, 3.025, 11.549], [8.667, 5.42, 8.064], [8.322, 3.344, 15.452], [0.723, 0.53, 12.475], [4.53, 3.047, 11.045], [5.131, 8.196, 5.797], [8.755, 6.905, 11.708], [7.151, 5.95, 7.944], [3.136, 3.356, 6.954], [5.978, 8.532, 13.993], [9.757, 3.975, 6.042], [8.54, 4.432, 12.123], [4.71, 3.02, 6.926], [6.953, 3.592, 10.22], [1.864, 4.394, 9.099], [0.182, 9.459, 6.004], [2.316, 7.725, 5.706], [6.136, 0.165, 7.673], [9.752, 8.157, 5.667], [8.655, 4.036, 7.23], [6.038, 0.501, 6.114], [2.246, 9.561, 10.969], [9.465, 2.635, 5.237], [1.796, 4.365, 10.742], [4.958, 1.707, 5.988], [1.26, 6.576, 5.287], [10.224, 6.617, 5.852], [3.67, 9.013, 10.511], [1.683, 2.887, 11.27], [5.673, 2.644, 9.966], [9.146, 2.425, 14.439], [5.891, 5.716, 6.956], [1.317, 1.88, 8.255], [0.708, 3.971, 6.759], [5.902, 10.274, 9.212], [4.351, 4.345, 12.109], [0.189, 0.71, 8.414], [9.818, 6.382, 7.423], [1.59, 2.378, 14.315], [0.458, 9.828, 7.58], [9.933, 0.17, 5.288], [6.241, 1.113, 10.095], [9.016, 1.282, 6.005], [9.014, 2.106, 11.136], [6.062, 6.858, 5.781], [10.175, 8.79, 11.441], [9.345, 1.273, 7.625], [4.539, 5.926, 7.847], [3.681, 7.581, 9.704], [2.402, 7.455, 7.317], [8.767, 9.447, 13.301], [9.585, 5.311, 5.114], [0.692, 10.006, 11.261], [3.06, 5.12, 11.437], [4.741, 8.423, 7.368], [4.72, 8.727, 11.716], [9.542, 7.989, 12.89], [5.104, 2.772, 8.47], [4.583, 9.082, 13.375], [5.697, 9.625, 5.291], [1.774, 3.389, 7.824], [8.568, 7.229, 14.118], [5.662, 4.224, 6.356], [5.574, 5.393, 12.157], [3.788, 7.325, 8.124], [6.82, 9.127, 9.844], [4.002, 4.416, 22.316], [7.502, 9.668, 22.334], [5.751, 1.751, 21.219], [7.502, 0.636, 20.942], [2.229, 6.913, 19.106], [8.23, 10.527, 15.682], [5.753, 8.374, 22.703], [4.003, 3.163, 20.731], [7.505, 8.418, 20.748], [5.497, 9.267, 17.668], [2.355, 9.474, 18.623], [5.749, 5.563, 22.748], [5.748, 0.317, 22.755], [4.021, 4.892, 18.028], [5.867, 2.457, 18.919], [2.704, 3.587, 15.27], [4.028, 8.333, 18.492], [9.07, 6.009, 17.264], [9.037, 4.81, 15.632], [4.002, 0.635, 20.934], [0.626, 8.328, 18.617], [0.493, 2.949, 18.484], [4.001, 9.67, 22.331], [0.501, 0.637, 20.934], [0.501, 4.417, 22.321], [7.663, 3.517, 18.674], [4.004, 8.415, 20.747], [4.045, 3.028, 18.428], [7.5, 4.416, 22.319], [1.668, 3.951, 17.131], [2.251, 0.32, 22.752], [7.754, 10.197, 18.634], [3.291, 7.568, 16.727], [2.314, 2.056, 19.024], [2.253, 7.006, 21.228], [9.248, 3.124, 22.694], [9.21, 1.988, 19.125], [7.317, 5.242, 17.907], [2.412, 5.864, 17.357], [8.937, 0.646, 17.478], [9.254, 8.376, 22.704], [7.19, 8.37, 18.55], [9.681, 4.485, 18.474], [6.819, 3.701, 14.964], [7.502, 5.891, 20.936], [9.251, 1.754, 21.223], [3.856, 2.366, 16.441], [9.253, 7.007, 21.229], [2.253, 5.564, 22.749], [1.527, 9.604, 15.38], [-0.195, 9.715, 17.591], [9.209, 7.338, 19.014], [0.237, 1.682, 16.992], [2.253, 3.124, 22.686], [0.497, 3.164, 20.737], [9.252, 0.319, 22.756], [2.252, 1.753, 21.217], [7.501, 3.164, 20.734], [2.41, 5.585, 15.25], [9.251, 5.564, 22.749], [0.503, 5.889, 20.935], [0.544, 6.938, 16.992], [0.502, 8.414, 20.747], [7.659, 8.773, 15.005], [0.501, 9.671, 22.33], [5.752, 7.006, 21.227], [5.75, 3.122, 22.688], [1.882, 7.762, 14.969], [8.052, 2.564, 16.894], [7.854, 7.681, 16.698], [4.003, 5.889, 20.93], [2.252, 8.376, 22.701], [-0.028, 2.9, 12.718], [5.644, 7.219, 19.188], [4.005, 3.567, 13.525], [3.384, 8.137, 13.785], [5.722, 1.9, 14.437], [0.439, 5.177, 11.298], [-0.098, 0.494, 14.638], [4.432, 0.169, 13.521], [6.334, 7.134, 10.85], [7.12, 5.535, 13.894], [8.207, 10.552, 11.322], [2.839, 1.494, 12.561], [0.47, 7.586, 13.553], [6.792, 2.266, 12.518], [2.158, 0.456, 17.018], [0.05, 0.246, 9.93]]}, "run_times": ["melt and quench of 2 cells with the learned potential PET-MAD, 64 runs (160 atoms): 2,224 to 5,007 s each on 4 vCPUs (AMD EPYC, Intel Xeon).", "r²SCAN relaxation, 128 runs (160 atoms): 94 to 841 s each on 16 vCPUs (AMD EPYC, Intel Xeon).", "HSE06 single point, 4 runs (160 atoms): 440 to 697 s each on 16 vCPUs (AMD EPYC, Intel Xeon)."]}